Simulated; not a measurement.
{"formula": "ScHfRuRh", "space_group": "F-43m", "property": "plasma frequency and Fermi velocity", "method": {"name": "r²SCAN", "program": "The DFT code and BoltzTraP2 26.3.1", "known_error": "In our tests on 28 metals, its plasma frequencies missed the measured ones by 13% in the median and were mostly too high, most of all in the magnets Fe and FeSn, at 1.7 and 2.6 times the measured."}, "notes": ["BoltzTraP2 interpolated the bands from 256 irreducible k-points. The sums over the Fermi surface are at 300 K, without spin–orbit coupling. The plasma frequency is Drude's, unscreened. All electrons are taken to have one mean free path λ, which isn't calculated. Correlations that make electrons heavier are left out."], "structure": {"cell": {"a": 6.438}, "sites": [["Sc", "4a", 0, 0, 0], ["Hf", "4b", 0.5, 0.5, 0.5], ["Ru", "4c", 0.25, 0.25, 0.25], ["Rh", "4d", 0.75, 0.75, 0.75]], "relaxed_in": "r²SCAN", "starting_structure": "a calculated one from the Alexandria database"}, "values": {"plasma_frequency_eV": 3.61, "rms_fermi_velocity_1e5_m_per_s": 5.6, "resistivity_times_mean_free_path_1e-16_ohm_m2": 22.8}, "ground_state": {"method": "r²SCAN", "program": "dft", "energy_above_hull_meV_per_atom": 43, "magnetic_order": "none"}, "notes_on_the_results": {"notes": ["On their own k-mesh, these sums have 0.27 states per eV and atom at the Fermi level."]}, "run_times": {"this_property": ["r²SCAN single point with band energies, 5 runs (4 atoms, 9×9×9 k-mesh): from 11 s (bands at 256 k-points) to 19 s (bands at 120 k-points) on 4 vCPUs, summing to 74 s.", "BoltzTraP2, band interpolation and Boltzmann transport, 3 runs (4 atoms, 4 bands): from 9 s (256 irreducible k-points) to 13 s (120 irreducible k-points) on 4 vCPUs (AMD EPYC), summing to 35 s.", "Together these used 7.3 vCPU-minutes."]}}